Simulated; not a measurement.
{"material": "amorphous In₈₀Zr₁₂Hf₈ oxide", "nominal_atomic_percent": {"Hf": 3.08, "In": 30.77, "O": 61.54, "Zr": 4.62}, "how_its_cells_were_made": "The learned potential PET-MAD-S 1.6 cooled 6 melts of about 98 atoms (starting temperature 3100 to 3600 K) at 72 to 210 K/ps, with its pressure corrected to DFT's, to 45% of their starting temperature, and then to 300 K in a few ps. VASP, in r²SCAN+rVV10 without spin, then relaxed each glass's atoms and volume at 0 K. Springs kept the hot anions from pairing. So fast a quench leaves more disorder than a real glass has, and the composition may really crystallise or unmix.", "cells": 6, "density": {"method": "The volume that VASP's r²SCAN+rVV10 gave after the learned potential's quench.", "known_error": "It was 4% from the measured density (root mean square) in 45 oxide glasses and dense films.", "g_per_cm3": 6.92}, "thermal_conductivity": {"method": "Calculated by the harmonic theory of Allen and Feldman, in r²SCAN+rVV10 without spin, by our plane-wave PAW DFT code. That relaxed each cell's atoms again at its volume, to 0.003 eV/Å, and found its force constants by perturbation theory, at 500 eV and Γ. They were interpolated to 4×4×4 wavevectors, with the long-ranged forces of the Born charges. A mode's diffusivity sums its couplings to the others by the heat flux, and we gave that sum's delta function a Gaussian's standard deviation of 1 to 1.1 meV, which is four spacings of the lower half of the modes. The modes have Bose–Einstein statistics, and the structure is frozen at every temperature. Anharmonicity, the long free paths of sound waves, any electrons' heat and a film's interfaces are left out.", "known_error": "It usually reads low, and it failed its check on films. For about 55 bulk oxide glasses at room temperature, it gave a median 0.8 of the measured value, and 0.65 to 1.1 for eight in ten. About a quarter of those were measured as diffusivities, which we multiplied by our own heat capacities. For 19 oxide and nitride films the median was 0.8 too, but that range was 0.5 to 1.6, and it predicted the changes between one laboratory's films no better than assuming none. In–Zn and In–Ga–Zn oxides read 0.45 to 0.75, and no oxide of Hf or Zr could be checked. Other temperatures are nearly unchecked, and the cold values can be much lower still, as Si₃N₄'s was at 100 K.", "numerical_tests": "In tests on three to fourteen oxide cells each, other k-points, a higher cutoff or HSE06 moved the value at 300 K by under 2%. Twice the atoms moved Al₂O₃'s by 2%, and SiO₂'s by −1 ± 8%. VASP's force constants, with our own sum, agreed within 3% in two cells.", "cautions": ["Some of these results are doubtful; see the notes after them."], "at_300_k_w_per_m_k": 0.836, "its_standard_error_over_the_cells": 0.01, "by_cell_at_300_k_w_per_m_k": {"1": 0.849, "2": 0.862, "3": 0.81, "4": 0.806, "5": 0.863, "6": 0.825}, "thermal_diffusivity_at_300_k_mm2_per_s": 0.336, "by_temperature_w_per_m_k": {"100 K": 0.457, "150 K": 0.608, "200 K": 0.714, "250 K": 0.786, "300 K": 0.836, "400 K": 0.896, "500 K": 0.928, "600 K": 0.947}, "notes_on_the_results": {"cautions": ["In cell 5, the Bragg reflections are near or over our limit for a glass, so there may be some crystalline order.", "In cell 2, some interpolated modes away from Γ are imaginary, and are left out."]}}, "minimum_thermal_conductivity": {"method": "Cahill and Pohl's formula, for comparison, with the speeds of sound from Voigt's averages of VASP's r²SCAN+rVV10 elastic constants. For those a learned potential proposed how the ions follow a strain.", "known_error": "For about 75 oxides and nitrides, the value at 300 K was a median 1.0 times the measured one, and 0.7 to 1.6 for eight in ten. Such cells' Young's moduli average about a fifth under the measured ones, so the speeds are probably a tenth low.", "longitudinal_and_transverse_speeds_km_per_s": [4.98, 2.47], "at_300_k_w_per_m_k": 0.89, "at_high_temperature_w_per_m_k": 0.99}, "thermodynamics": {"method": "Our harmonic sums over the same r²SCAN+rVV10 modes of our DFT code, at constant volume.", "known_error": "They weren't checked against measurements. They leave out anharmonicity, expansion, the glass transition and the configurational entropy.", "heat_capacity_j_per_g_k": {"100 K": 0.162, "150 K": 0.235, "200 K": 0.291, "250 K": 0.331, "300 K": 0.36, "400 K": 0.395, "500 K": 0.414, "600 K": 0.425}, "vibrational_entropy_at_300_k_j_per_k_and_mole_of_atoms": 22.0, "zero_point_energy_mev_per_atom": 61.1}, "vibrations": {"method": "Our sums over the same harmonic r²SCAN+rVV10 modes and Allen–Feldman diffusivities of our DFT code, with the cells pooled. A participation ratio is 1 where all atoms share a mode's energy equally.", "known_error": "They weren't checked against measurements. In four cells of various glasses, VASP's wavenumbers agreed within about 5 cm⁻¹ (root mean square). So small a cell describes the lowest band poorly, and overstates a localised mode's participation ratio.", "columns": ["per cent of the modes", "their mean diffusivity in mm²/s", "per cent of the conductivity at 300 K", "their mean participation ratio at Γ", "per cent of the infrared intensity at Γ, by the Born charges of every cell"], "by_wavenumber_per_cm": {"0 to 50": [1.9, 0.899, 6.4, 0.21, 0.3], "50 to 100": [9.5, 0.471, 16.6, 0.27, 1.4], "100 to 150": [12.1, 0.419, 18.5, 0.31, 2.5], "150 to 200": [9.9, 0.392, 13.7, 0.36, 5.0], "200 to 250": [8.8, 0.284, 8.6, 0.37, 6.9], "250 to 300": [7.2, 0.216, 5.1, 0.34, 8.7], "300 to 350": [6.6, 0.246, 5.0, 0.3, 14.2], "350 to 400": [7.2, 0.283, 5.9, 0.29, 17.1], "400 to 450": [7.0, 0.303, 5.7, 0.3, 14.0], "450 to 500": [7.2, 0.28, 5.0, 0.29, 10.7], "500 to 550": [6.5, 0.269, 4.0, 0.28, 7.6], "550 to 600": [5.5, 0.241, 2.7, 0.24, 4.8], "600 to 650": [5.0, 0.204, 1.9, 0.2, 3.4], "650 to 700": [3.4, 0.135, 0.8, 0.14, 1.9], "700 to 750": [1.7, 0.05, 0.1, 0.06, 1.0], "750 to 800": [0.5, 0.014, 0.0, 0.04, 0.4], "800 to 850": [0.1, 0.036, 0.0, 0.01, 0.2]}}, "dielectric_response": {"method": "Perturbation theory in r²SCAN+rVV10 by our DFT code, on a shifted 2×2×2 mesh, with the ions' part from the harmonic modes at Γ. One soft mode can dominate that part in a cell, so these are medians over every cell.", "known_error": "These weren't themselves checked against measurements. In 356 oxide cells both constants were a median 2% above those of a method in VASP, whose static constant erred by about 25% against measured oxides. That one was 1.6 to 1.8 times too high for five of nine films with much La or Zr, and only 0.4 to 0.6 of the four highest measured constants, those of Nb₂O₅, SrTa₂O₆, LaLuO₃ and a bismuth borate.", "electronic_dielectric_constant": 4.45, "static_dielectric_constant": 18.2, "mean_born_charges_e": {"Hf": 4.92, "In": 3.31, "O": -2.27, "Zr": 4.96}}, "notes_on_the_results": {"remarks": ["1 of the 6 melts showed Bragg peaks at first, and ended amorphous only when cooled again, faster."]}, "run_times": ["r²SCAN+rVV10 relaxation, perturbation theory with a field and Allen–Feldman sums in our DFT code, 6 runs (96 to 99 atoms): 660 to 700 s each on 16 vCPUs (AMD EPYC)."]}